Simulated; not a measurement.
{"formula": "BiMnSe2", "space_group": "R-3m", "property": "magnetocrystalline anisotropy and orbital moments", "method": {"name": "r²SCAN with spin–orbit coupling, in the projected form, by second variation, summed by tetrahedra", "program": "dft", "known_error": "On 20 ferromagnetic metals in our tests, given their measured structures and orders, it had the measured easy direction for 16 and the anisotropy constant within a factor of two for 10, but another order can reverse its sign. r²SCAN has no unique form for spins that can tilt. On 60 random magnets with small cells, in the DFT code but with smearing, older PAW data and coarser k-meshes, the spin–orbit part in its multicollinear form, which we trust less, differed from the projected form's by a median of 21%, and had the other sign for 6. In the projected form, second variation came within 10% of self-consistent runs for 56 of the 58 of those that had both."}, "notes": ["The anisotropy field is 2K/M, the magnetic hardness is √(K/μ₀M²), and the bound on the energy product is for a coercivity as large as that field.", "With so heavy an element, second variation can be a third off a self-consistent result.", "The anisotropy is for 0 K, and includes the dipolar energy. We haven't tested the orbital moments against measurements.", "The remaining notes are on the crystal's structure and ground state.", "Without a U, r²SCAN+rVV10 can turn an insulating sulfide or selenide with moments into a metal, as r²SCAN did GaV₄S₈ in our tests, though most such metals had no gap in HSE06 either.", "r²SCAN+rVV10 can give a metal moments that are too large, or that the real one lacks, and can choose the wrong order."], "caution": "The crystal's structure or ground state is in some doubt; see the notes after the results.", "structure": {"cell": {"a": 3.64, "c": 25.953}, "sites": [["Bi", "3a", 0, 0, 0], ["Mn", "3b", 0, 0, 0.5], ["Se", "6c", 0, 0, 0.1116]], "relaxed_in": "r²SCAN+rVV10", "starting_structure": "a calculated one from the Alexandria database"}, "values": {"anisotropy_constant_MJ_per_m3": 2.95, "anisotropy_energy_meV_per_magnetic_atom": 1.8, "easy_axis": "c", "direction_is_clear_of_the_k_point_error": true, "anisotropy_field_T": 16, "magnetic_hardness_parameter": 4.08, "bound_on_the_energy_product_kJ_per_m3": 44, "spin_magnetisation_T": 0.47, "orbital_moments_μB": {"spins along c": {"Bi": -0.011, "Mn": 0.024, "Se": 0.013}, "spins along a": {"Bi": 0.01, "Mn": 0.025, "Se": 0.016}}}, "ground_state": {"method": "r²SCAN+rVV10", "program": "dft", "energy_above_hull_meV_per_atom": 123, "magnetic_order": "ferromagnetic"}, "notes_on_the_results": {"notes": ["Spin–orbit coupling is added to the collinear state by second variation. In r²SCAN the spin moments within atomic spheres are Bi 0.05, Mn 3.86, Se −0.08 μB.", "The easy axis is c. Spins at right angles to it, along a, cost 1.83 meV per magnetic atom more, so K = 2.95 MJ/m³, to within about 0.12 from the k-points and how they are summed.", "In meV per magnetic atom, the energy along a less that along c is made of +1.82 from spin–orbit coupling in second variation with smearing, +0.10 from removing the smearing and −0.09 from the dipolar fields between the atoms (without a sample's shape). Half the change in each element's spin–orbit energy is Bi +0.54, Mn +0.08, Se +0.41. That splits what two elements cause together equally between them, and would add up to the first part if second order were exact. Here the shares add up to +1.03, which is far from it, so they are at best a rough guide to which element causes the anisotropy.", "Orbital moments are means over a site's atoms, projected on orthogonalised (Löwdin) atomic orbitals, in second variation, and positive where parallel to the atom's spin.", "The dipolar part is summed over the spin density of the run without spin–orbit coupling. It leaves out each atom's field on itself, taking an atom to be all the points that lie nearest to it.", "In its projected form, r²SCAN sees the spin density only along the direction that is being tested, so a tilt of the spins away from that direction has no exchange field.", "The finest k-mesh has 11,664 points. The directions' energies are summed on it by tetrahedra, which have no smearing but converge more slowly with the k-mesh. The density, the spin and orbital moments and the elements' shares have a Gaussian smearing of 0.1 eV. The PAW data and the cutoff, of 528 eV, are the defaults of the DFT code.", "The remaining notes are on the crystal's structure and ground state.", "The Mn ions lie on a symmetry axis and, by a rough count from the net moment, may have their d level partly filled, and no run started from a Jahn–Teller distortion that alternates from ion to ion. So r²SCAN+rVV10 could have missed a gap that needs such a distortion, or an order of the orbitals or charges."]}, "run_times": {"this_property": ["r²SCAN single point (4 atoms, 432 k-points, spin-polarised): 11 s on 4 vCPUs (Intel Xeon).", "NumPy and SciPy, dipolar sum over the spin density: 1 s on 4 vCPUs (Intel Xeon).", "r²SCAN single point with force-theorem magnetic anisotropy, continued from the converged state, 2 runs (4 atoms, 432 k-points, spin-polarised): 70 s (3,456-point k-mesh for the non-self-consistent bands) and 2.6 min (11,664-point k-mesh for the non-self-consistent bands) on 4 vCPUs (Intel Xeon).", "Together these used 16 vCPU-minutes."]}}